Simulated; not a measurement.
{"material": "amorphous SiO₂/largely crystalline HfO₂ with an oxide layer of 75% Rb and 25% U", "family": "dipole layers between amorphous silica and largely crystalline hafnia", "design": {"dopant": "Rb", "codopant": "U", "share": 25}, "added_cations_1e14_per_cm2": {"Rb": 5.44, "U": 1.81}, "method": "Learned potentials made this structure. NEP89 quenched the two films, and PET-MAD relaxed them, and then, with every mass set to 25 u, melted the middle of the stack at 5000 K, held it at 3200 K for 4.5 ps, cooled it to 1400 K in 9 ps and then to 100 K, and relaxed it. r²SCAN at 500 eV (PAW, Γ point, dipole correction) then relaxed it for up to 12 steps, towards 0.12 eV/Å. Atoms tagged 0 stayed where the potentials put them, and those tagged 2 moved as one body. The undoped stacks' and crystalline oxides' values were calculated beforehand in the DFT code, with the same PAW files. A threshold shift is the vacuum step of a blank, which is the same stack with a layer of HfO₂, less this stack's.", "check_against_measurements": "This method missed its check: for six elements, differences between mean shifts were 0.32 V off, where 0.25 was allowed and predicting no change gives 0.44. That supports a large change's direction, and not its size. The other quantities are unchecked. No measured shift was compared for Rb. No measured shift was compared for U.", "limits": "There is no silicon channel, gate metal or fixed charge, and the layer was put at the interface by hand. The potentials have no explicit long-range electrostatics. PET-MAD's energies favour large dipoles more than r²SCAN's do, so it probably exaggerates differences between layers. The slab's free faces can set its gap. The melt's height is fixed by an assumed volume for each oxide, which the added thickness mostly repeats.", "note": "This is one small glass. Its step scatters from glass to glass by 0.6 to 1.2 V, depending on the layer, so only the mean of many is a prediction. A state's shares are as the DFT code divides it among the atoms, and another division would give other shares.", "zero_of_the_shifts": "The blank only adds HfO₂ to HfO₂, which should shift nothing, yet its vacuum step lies 0.26 ± 0.05 V from that of the stack with no layer, for an unknown cause. So the zero of these shifts is unsure by about that much, and those from the blank were mostly more negative than the measured ones.", "threshold_shift_of_all_cells_V": {"mean": -1.321, "standard_error": 0.109, "cells": 113, "mean_from_the_stack_with_no_layer": -1.048}, "r2SCAN": {"vacuum_step_hafnia_less_silica_eV": -2.031, "slab_gap_eV": 0.385, "highest_filled_state_shares": {"O": 0.93, "Si": 0.04, "Hf": 0.0, "Rb": 0.03, "U": 0.0}, "lowest_empty_state_shares": {"O": 0.15, "Si": 0.0, "Hf": 0.01, "Rb": 0.0, "U": 0.84}, "threshold_shift_V": 0.442, "largest_force_left_eV_per_angstrom": 0.119, "dopants": {"Rb": {"effective_coordination_number": 5.19, "oxygen_bond_angstrom": 2.888, "share_of_its_oxygens_on_Si": 0.59, "share_of_its_oxygens_on_Hf": 0.44}, "U": {"effective_coordination_number": 4.23, "oxygen_bond_angstrom": 2.006, "share_of_its_oxygens_on_Si": 0.44, "share_of_its_oxygens_on_Hf": 0.33}}, "Si_O_Si_bridges": 43, "oxygens_on_one_Si": 11, "O_O_bonds": 0}, "structure_from_the_learned_potentials": {"cell_angstrom": [10.5, 10.5, 30.0], "elements": "O Si O O Si O O O O O O O Si Si O O Si Si O O Si O O O O O O Si Si O Si Si O Si Si Si O Si O O O Si Si O O O O O Si Si O O Si Si O O O O O O Si O O O O Si O O O O Si O O O O Hf O O Hf O O O O O O O Hf O O O O O O Hf O O O O Hf O O O Hf Hf O O Hf Hf O O O O O O O O Hf O Hf O Hf Hf O Hf O Hf O Hf O Hf Hf O Hf O O Hf O Hf Hf O O Hf O Hf O Rb Rb Rb Rb O O O Rb U O O O O U Rb O", "tags": "11101010001001110000010010011111101100010101111100010010000101001011001012222211221111222121212211221211112221111112122212222121211121212221121111111111111111111", "positions_angstrom": [[2.603, 6.5, 9.746], [1.345, 7.506, 11.926], [0.594, 3.528, 12.265], [10.174, 3.996, 5.375], [8.258, 9.992, 10.768], [6.128, 1.006, 5.853], [7.997, 0.706, 9.726], [4.032, 7.667, 8.477], [0.287, 7.834, 7.691], [8.171, 8.088, 8.041], [5.639, 1.646, 10.244], [9.475, 1.37, 5.767], [5.433, 10.312, 6.748], [3.284, 5.034, 9.596], [9.377, 8.956, 10.073], [0.629, 7.893, 15.168], [9.619, 8.668, 8.441], [2.504, 10.096, 7.009], [2.319, 4.42, 5.754], [2.261, 8.677, 6.207], [0.765, 8.012, 6.147], [6.778, 6.974, 10.055], [1.303, 0.606, 6.636], [10.314, 9.224, 5.536], [9.405, 9.597, 14.457], [5.412, 8.695, 6.43], [7.575, 3.194, 5.677], [2.84, 5.358, 17.206], [5.847, 7.929, 11.031], [4.514, 4.965, 10.68], [2.548, 5.971, 14.211], [8.988, 0.542, 13.732], [10.103, 4.192, 10.004], [4.936, 7.294, 7.172], [4.953, 5.264, 12.263], [0.829, 4.505, 11.014], [6.409, 2.52, 7.98], [6.594, 1.3, 9.041], [6.242, 6.45, 7.62], [2.17, 4.039, 10.271], [8.523, 5.543, 8.599], [10.004, 8.145, 14.023], [10.264, 0.127, 6.42], [6.929, 9.145, 11.306], [0.721, 6.049, 11.501], [4.43, 8.603, 10.628], [3.633, 5.104, 13.33], [5.504, 6.862, 12.242], [9.132, 2.937, 6.084], [0.816, 5.0, 6.008], [6.099, 10.469, 8.23], [1.9, 8.532, 10.809], [6.217, 2.586, 6.354], [9.75, 4.507, 8.473], [9.965, 0.468, 17.26], [9.269, 3.171, 7.688], [0.504, 5.069, 7.606], [4.152, 6.164, 6.296], [0.719, 6.55, 5.443], [2.344, 7.265, 13.214], [3.755, 4.588, 6.527], [1.207, 5.091, 14.476], [2.544, 9.824, 8.601], [3.454, 4.271, 8.09], [0.049, 8.291, 12.533], [7.463, 6.754, 8.612], [6.043, 4.292, 12.843], [8.726, 0.219, 12.167], [3.888, 0.28, 6.607], [4.923, 3.544, 6.028], [3.084, 8.231, 9.652], [9.679, 10.195, 7.883], [1.027, 2.756, 19.558], [2.773, 2.453, 22.605], [0.047, 2.445, 22.799], [4.177, 7.695, 23.095], [2.805, 0.696, 24.556], [8.057, 0.697, 24.556], [10.323, 4.282, 18.976], [1.647, 8.029, 20.32], [0.041, 5.942, 22.804], [8.051, 4.196, 24.57], [4.049, 7.669, 21.002], [6.749, 0.544, 20.383], [8.561, 8.146, 16.649], [9.142, 7.586, 21.057], [9.424, 4.192, 23.095], [2.801, 4.194, 24.565], [0.366, 0.69, 24.614], [1.672, 0.365, 19.916], [2.764, 5.939, 22.608], [6.44, 2.583, 18.755], [8.014, 5.94, 22.609], [7.574, 5.937, 20.31], [8.024, 2.456, 22.609], [0.048, 9.44, 22.796], [9.23, 0.875, 20.932], [4.138, 9.684, 18.74], [1.515, 2.444, 24.187], [8.054, 7.693, 24.56], [9.119, 6.025, 18.852], [5.612, 7.7, 24.625], [7.933, 9.364, 20.556], [10.322, 0.918, 19.189], [9.116, 4.21, 20.822], [3.96, 2.157, 18.894], [4.177, 4.196, 23.094], [6.766, 2.448, 24.192], [5.294, 9.444, 22.803], [0.586, 7.531, 17.608], [6.816, 7.846, 20.117], [9.102, 2.583, 18.851], [6.375, 5.555, 18.714], [3.652, 4.221, 20.65], [1.26, 4.873, 17.415], [0.362, 7.693, 24.62], [2.75, 6.182, 20.456], [5.617, 0.696, 24.617], [9.429, 7.691, 23.092], [5.61, 4.196, 24.623], [8.393, 10.114, 16.461], [4.183, 0.698, 23.091], [2.802, 7.693, 24.562], [6.761, 5.945, 24.195], [5.298, 2.448, 22.802], [7.773, 2.575, 20.437], [5.29, 5.948, 22.808], [5.464, 0.705, 18.872], [2.772, 9.443, 22.606], [10.428, 7.542, 19.495], [3.114, 9.425, 20.414], [3.253, 6.266, 18.526], [1.514, 9.44, 24.187], [9.091, 4.855, 16.416], [8.024, 9.443, 22.607], [2.734, 2.203, 20.416], [0.36, 4.192, 24.621], [9.434, 0.692, 23.089], [6.764, 9.445, 24.189], [4.045, 0.682, 21.014], [7.762, 0.797, 14.783], [1.51, 5.94, 24.191], [6.729, 10.438, 17.514], [5.133, 4.075, 19.044], [2.688, 1.764, 13.111], [2.067, 9.938, 16.365], [8.316, 5.449, 12.039], [5.648, 7.69, 17.35], [6.523, 3.716, 15.57], [3.055, 6.246, 15.778], [4.064, 4.291, 17.264], [0.875, 5.625, 20.083], [5.616, 1.506, 12.778], [1.441, 2.844, 14.035], [6.506, 4.162, 20.794], [10.151, 1.598, 13.967], [9.043, 6.881, 14.292], [9.508, 9.408, 19.281], [9.987, 6.478, 16.286], [2.988, 1.35, 10.294], [1.935, 2.318, 15.735]]}, "structure_after_r2SCAN": {"cell_angstrom": [10.5, 10.5, 30.0], "elements": "O Si O O Si O O O O O O O Si Si O O Si Si O O Si O O O O O O Si Si O Si Si O Si Si Si O Si O O O Si Si O O O O O Si Si O O Si Si O O O O O O Si O O O O Si O O O O Si O O O O Hf O O Hf O O O O O O O Hf O O O O O O Hf O O O O Hf O O O Hf Hf O O Hf Hf O O O O O O O O Hf O Hf O Hf Hf O Hf O Hf O Hf O Hf Hf O Hf O O Hf O Hf Hf O O Hf O Hf O Rb Rb Rb Rb O O O Rb U O O O O U Rb O", "tags": "11101010001001110000010010011111101100010101111100010010000101001011001012222211221111222121212211221211112221111112122212222121211121212221121111111111111111111", "positions_angstrom": [[2.664, 6.52, 9.821], [1.355, 7.505, 11.781], [0.614, 3.55, 12.275], [10.174, 3.996, 5.375], [8.271, 10.03, 10.731], [6.128, 1.006, 5.853], [8.02, 0.726, 9.676], [4.032, 7.667, 8.477], [0.287, 7.834, 7.691], [8.171, 8.088, 8.041], [5.668, 1.638, 10.264], [9.475, 1.37, 5.767], [5.433, 10.312, 6.748], [3.332, 5.051, 9.598], [9.378, 8.97, 10.066], [0.744, 8.015, 14.947], [9.619, 8.668, 8.441], [2.504, 10.096, 7.009], [2.319, 4.42, 5.754], [2.261, 8.677, 6.207], [0.765, 8.012, 6.147], [6.779, 7.012, 10.047], [1.303, 0.606, 6.636], [10.314, 9.224, 5.536], [9.295, 9.523, 14.299], [5.412, 8.695, 6.43], [7.575, 3.194, 5.677], [3.178, 5.564, 16.99], [5.853, 7.991, 11.004], [4.612, 4.965, 10.621], [2.664, 6.076, 14.061], [9.129, 0.558, 13.651], [10.138, 4.154, 9.988], [4.936, 7.294, 7.172], [5.025, 5.302, 12.197], [0.86, 4.494, 10.987], [6.409, 2.52, 7.98], [6.594, 1.3, 9.041], [6.242, 6.45, 7.62], [2.23, 4.053, 10.302], [8.523, 5.543, 8.599], [10.019, 8.131, 13.88], [10.264, 0.127, 6.42], [6.951, 9.189, 11.304], [0.7, 6.041, 11.433], [4.439, 8.68, 10.603], [3.663, 5.123, 13.189], [5.509, 6.92, 12.212], [9.132, 2.937, 6.084], [0.816, 5.0, 6.008], [6.099, 10.469, 8.23], [1.864, 8.588, 10.708], [6.217, 2.586, 6.354], [9.75, 4.507, 8.473], [10.324, 0.606, 17.015], [9.269, 3.171, 7.688], [0.504, 5.069, 7.606], [4.152, 6.164, 6.296], [0.719, 6.55, 5.443], [2.406, 7.32, 13.03], [3.755, 4.588, 6.527], [1.336, 5.214, 14.434], [2.544, 9.824, 8.601], [3.454, 4.271, 8.09], [0.028, 8.258, 12.389], [7.463, 6.754, 8.612], [6.134, 4.38, 12.823], [8.758, 0.313, 12.102], [3.888, 0.28, 6.607], [4.923, 3.544, 6.028], [3.098, 8.307, 9.617], [9.679, 10.195, 7.883], [1.313, 2.951, 19.277], [3.074, 2.672, 22.339], [0.348, 2.664, 22.534], [4.478, 7.914, 22.829], [3.106, 0.915, 24.29], [8.358, 0.916, 24.29], [10.583, 4.456, 18.691], [1.935, 8.238, 20.093], [0.342, 6.161, 22.538], [8.352, 4.415, 24.304], [4.337, 7.882, 20.741], [7.03, 0.785, 20.25], [8.896, 8.193, 16.573], [9.429, 7.832, 20.804], [9.725, 4.411, 22.829], [3.102, 4.413, 24.299], [0.667, 0.909, 24.348], [1.966, 0.58, 19.701], [3.065, 6.158, 22.342], [6.726, 2.755, 18.518], [8.315, 6.158, 22.344], [7.872, 6.145, 20.053], [8.325, 2.674, 22.343], [0.349, 9.659, 22.53], [9.542, 1.06, 20.677], [4.405, 9.906, 18.478], [1.816, 2.663, 23.921], [8.355, 7.912, 24.294], [9.427, 6.27, 18.621], [5.913, 7.918, 24.359], [8.2, 9.577, 20.28], [10.635, 1.116, 18.941], [9.404, 4.42, 20.544], [4.244, 2.386, 18.647], [4.478, 4.415, 22.828], [7.067, 2.667, 23.926], [5.594, 9.663, 22.537], [0.96, 7.688, 17.398], [7.092, 8.04, 19.891], [9.379, 2.734, 18.611], [6.722, 5.725, 18.437], [3.953, 4.434, 20.4], [1.631, 5.053, 17.232], [0.663, 7.912, 24.354], [3.023, 6.385, 20.206], [5.918, 0.915, 24.351], [9.73, 7.91, 22.826], [5.911, 4.415, 24.358], [8.712, 10.187, 16.402], [4.484, 0.917, 22.825], [3.103, 7.912, 24.296], [7.062, 6.164, 23.929], [5.599, 2.668, 22.536], [8.066, 2.765, 20.194], [5.591, 6.166, 22.543], [5.73, 0.913, 18.745], [3.072, 9.662, 22.341], [10.723, 7.762, 19.262], [3.398, 9.625, 20.158], [3.607, 6.476, 18.298], [1.815, 9.659, 23.921], [9.629, 4.812, 16.574], [8.324, 9.662, 22.342], [3.012, 2.422, 20.151], [0.661, 4.41, 24.355], [9.735, 0.911, 22.824], [7.065, 9.664, 23.923], [4.366, 0.894, 20.726], [8.034, 0.983, 14.789], [1.811, 6.159, 23.925], [7.124, 10.526, 17.541], [5.442, 4.276, 18.804], [2.893, 1.948, 13.082], [2.357, 9.97, 16.078], [8.357, 5.489, 11.913], [5.882, 7.872, 17.129], [7.048, 3.843, 15.49], [3.272, 6.455, 15.562], [4.416, 4.515, 16.998], [1.161, 5.838, 19.809], [5.757, 1.608, 12.784], [1.551, 2.91, 13.994], [6.794, 4.368, 20.542], [10.476, 1.396, 13.86], [9.182, 6.798, 14.265], [9.764, 9.609, 18.989], [10.311, 6.567, 16.178], [3.031, 1.351, 10.289], [2.111, 2.371, 15.649]]}, "run_times": ["melt and quench of 2 cells with the learned potential PET-MAD, 64 runs (161 atoms): 2,244 to 7,553 s each on 4 vCPUs (AMD EPYC, Intel Xeon).", "r²SCAN relaxation, 122 runs (161 atoms): 326 to 2,683 s each on 16 vCPUs (AMD EPYC, Intel Xeon).", "HSE06 single point, 2 runs (161 atoms): 611 to 837 s each on 16 vCPUs (AMD EPYC)."]}